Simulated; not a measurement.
{"formula": "C26H28O2S4", "space_group": "P-1", "property": "spin–orbit splittings at the band edges", "method": {"name": "r²SCAN with spin–orbit coupling", "program": "dft", "known_error": "In our tests on 11 semiconductors with no atom heavier than tellurium, r²SCAN's split-off energies were typically 5% under the measured ones (in Carrier and Wei, arXiv:cond-mat/0403409), while its gaps are usually too narrow, and its spin splittings have had only one test against measurement (Sakano et al., arXiv:1205.3005)."}, "notes": ["The bands, and so the gap, were made self-consistent with spin–orbit coupling, with no atom moved.", "The crystal has an inversion, which with time reversal keeps every level twofold, so no band's spins are split.", "Coordinates of k are in the reciprocal axes of the conventional cell."], "caution": "The crystal's structure or ground state is in some doubt; see the notes after the results.", "structure": {"cell": {"a": 5.631, "b": 8.972, "c": 11.439, "alpha": 79.24, "beta": 80.31, "gamma": 86.6}, "sites": [["C", "2i", 0.028, 0.2135, 0.3748], ["C", "2i", 0.163, 0.7006, 0.5499], ["C", "2i", 0.2148, 0.1239, 0.04], ["C", "2i", 0.2212, 0.3086, 0.296], ["C", "2i", 0.2507, 0.1708, 0.6708], ["C", "2i", 0.3495, 0.8055, 0.4684], ["C", "2i", 0.4125, 0.8018, 0.0869], ["C", "2i", 0.4183, 0.6177, 0.8276], ["C", "2i", 0.4298, 0.2785, 0.5872], ["C", "2i", 0.4475, 0.2629, 0.2453], ["C", "2i", 0.4584, 0.5216, 0.1649], ["C", "2i", 0.4598, 0.0755, 0.9871], ["C", "2i", 0.4611, 0.3352, 0.9008], ["H", "2i", 0.0599, 0.8438, 0.6828], ["H", "2i", 0.0772, 0.6381, 0.4954], ["H", "2i", 0.1139, 0.1229, 0.4333], ["H", "2i", 0.0892, 0.2306, 0.7075], ["H", "2i", 0.193, 0.0874, 0.6237], ["H", "2i", 0.2548, 0.6158, 0.6104], ["H", "2i", 0.2281, 0.814, 0.1301], ["H", "2i", 0.2367, 0.631, 0.8743], ["H", "2i", 0.2658, 0.8764, 0.3962], ["H", "2i", 0.3292, 0.1084, 0.7473], ["H", "2i", 0.3442, 0.3459, 0.5144], ["H", "2i", 0.4082, 0.8835, 0.5206], ["H", "2i", 0.4875, 0.8541, 0.7392], ["H", "2i", 0.4866, 0.3601, 0.6365], ["O", "2i", 0.0631, 0.0513, 0.1125], ["S", "2i", 0.1738, 0.5003, 0.2515], ["S", "2i", 0.166, 0.3213, 0.9793]], "relaxed_in": "r²SCAN+rVV10", "starting_structure": "a measured one from the Crystallography Open Database"}, "values": {"r²SCAN_gap_without_the_coupling_eV": 0.56, "r²SCAN_gap_with_the_coupling_eV": 0.56, "valence_top_at": "zone-boundary point k = (0.5, 0.5, 0.5)", "conduction_bottom_at": "zone-boundary point k = (0.5, 0.5, 0.5)", "valence_spin_splitting_meV": 0, "valence_spin_splitting_coefficient_α_eV_Å": 0, "conduction_spin_splitting_meV": 0, "conduction_spin_splitting_coefficient_α_eV_Å": 0}, "ground_state": {"method": "r²SCAN+rVV10", "program": "dft", "energy_above_hull_meV_per_atom": 137, "magnetic_order": "none"}, "notes_on_the_results": {"notes": ["Without the coupling, neither edge is a threefold level that lies clear of the other bands, so no split-off energy is given.", "The remaining notes are on the crystal's structure and ground state.", "Its volume ends 5% smaller than in the measured structure from which it began. The calculation leaves out thermal and zero-point expansion.", "In our tests on crystals of molecules, so narrow a gap in r²SCAN+rVV10 was typically 25 to 40% narrower than HSE06's, which may itself be too narrow."]}, "run_times": {"this_property": ["r²SCAN single point, 2 runs (60 atoms): 10 s (20 k-points) and 44 s (84 k-points) on 16 vCPUs (Intel Xeon).", "r²SCAN single point with band energies, 2 runs (60 atoms, 54 k-points): 16 s (bands at 7 k-points) and 42 s (bands at 153 k-points) on 16 vCPUs.", "r²SCAN+SOC single point with band energies (60 atoms, 30 k-points, with a search for the band edges over many further k-points): 39 s on 16 vCPUs (Intel Xeon).", "Together these used 40 vCPU-minutes."]}}